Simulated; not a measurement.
{"fragment": "AlCl3", "formula": "AlCl3", "covered_by": "CH2CHCH2*, 3 in the cell, or 3.2 a nm²", "face": "NiAl(110)", "about": "Part of a network of reactions for the thermal atomic layer deposition of NiAl on itself. The slab was cut from the crystal at rev-vdW-DF2's lattice (a = 2.881 Å), and is 6.2 Å thick, with its lowest 50% of atoms held and Al and Ni outermost. In rev-vdW-DF2 it had the lowest surface energy of 8 endings of 5 low-index faces that aren't polar, each in its smallest cell, at chemical potentials midway between those of the film's equilibria with its two neighbouring solids. In rev-vdW-DF2's tests of this slab with Cl, CO and an adatom, a finer k-mesh than the energies' moved an energy of adsorption by up to 0.02 eV (1.2%), a wider cell (where the site was the same) by 0.01 eV (1.1%), and more held layers by 0.04 eV (2.9%), where the percentages are of those energies' mean size.", "method": "Plane-wave PAW DFT in our DFT code. rev-vdW-DF2 made the structures and vibrations, from starts that learned potentials proposed, and r²SCAN+rVV10, optB88-vdW and RPBE are single points on those structures. optB88-vdW is close kin to rev-vdW-DF2, so their agreement shows little. RPBE has no dispersion, so it binds large fragments too weakly, to the slab and to each other. A star marks what is adsorbed. Energies are electronic, with no zero-point energy unless they say so. PET-MAD ran with D3 dispersion. The slab is Al32Ni32, with its lowest 32 atoms held, in a cell of 0.94 nm² by 25 Å, with a dipole correction. Its k-mesh is 2×2 shifted for structures and 3×3 for energies, which are extrapolated from a Gaussian smearing of 0.2 eV. Each energy had a search for lower electronic states. rev-vdW-DF2's also tested for a magnet, and the other methods have spin only where it found one. In a bond or a structure the slab's atoms are marked (s) and the layer's (l), and z is from the slab's highest atom under the layer alone. Atoms count as bonded within 1.22 times the sum of their covalent radii plus 0.1 Å, and hollows of different stacking aren't told apart. Wavenumbers are with the slab held still, so by the reduced mass the stretch of a bond to one of its atoms is too low, by up to about half where that atom is much the lighter. The layer is held still too, so the stretch of a heavy atom's bond to one of its light atoms can be several times too low. The layer's copies are spectators, and whatever the equation names is added to them. Every structure has that same count, which stay whole on the slab but are arranged anew, and its energy is taken against the layer alone, as its own search arranged it, which needn't be the lowest way. What is added can squeeze the spectators into the rest of a small cell, which can cost more than on a wide face at this coverage. Only a metal atom that is added, bare or in a complex, may bond to spectators, and not if one of its ligands is their like. Any other bond to one counts as another species, and so as another step. Whether such a layer would form, or last at a process's temperature, isn't tested here.", "the_layer_alone_in_rev-vdW-DF2": {"copies_by_their_bonds": {"C to 1 Ni (×3)": 2, "C to 1 Al; C to 1 Ni (×2)": 1}}, "known_errors": ["Against 9 binding energies of H, O and small molecules on Ru, Rh and Ir, derived from measurements, the mean absolute error was 0.33 eV (29% of the mean size) in rev-vdW-DF2, 0.49 (43%) in r²SCAN+rVV10, 0.33 (29%) in optB88-vdW and 0.29 (25%) in RPBE. In rev-vdW-DF2, all of them were too strong. RPBE's error is mostly that of NH₃ and two alkanes, which it binds too weakly or not at all. In rev-vdW-DF2, 7 differences between them of over 0.2 eV (0.61 on average) were 25% off, and 100% had the right sign. So rev-vdW-DF2 missed our pass mark (0.2 eV and 25%, with differences under 50% off and 85% right in sign). Trends between faces are barely tested. No measured case had a halogen, a precursor or a large ligand, or was on Mo or a compound.", "In all 26 whole reactions that were checked against tabulated enthalpies (of metal halides, carbonyls and RuO₄), all four methods put the way from the gaseous precursor to the film too far uphill, by a mean 1.6 to 1.9 eV a molecule (47% to 57% of the mean size). Their spread doesn't show this error, and how it's shared among the steps is unknown.", "That check is of clean faces. Among spectators only two values were checked, water's binding among O on Ru and CO's barrier to burning among O on Rh (with 0.44 of a layer, against the measured 0.5), and the mean absolute error was 0.18 eV (20% of the mean size) in rev-vdW-DF2, 0.33 (37%) in r²SCAN+rVV10, 0.18 (21%) in optB88-vdW and 0.27 (30%) in RPBE. These are too few for a pass.", "A lower arrangement may exist. A fragment that is no step's reactant has seldom had such a start.", "Of 161 random states and tops on covered faces, a search twice as long from another seed found one lower by over 0.1 eV for 29 (18%), by 1.12 eV at most, and only a higher one for 25. It found one for 1 of the 2 that had none.", "In 14 random cases with no spin in the narrower cells, VASP's r²SCAN+rVV10 gave the saddles' heights over their two ends within 0.008 eV of this program's on average (1.0% of their mean size), and 0.04 eV at worst."], "search": "The learned potential PET-MAD relaxed 56 starts, and then 32 changes to the lowest. The starts brought the free molecule down onto the layer or into a hole in it, or took its poses from the clean face, so a lower form may lie behind a barrier. Another learned potential relaxed the lowest again. DFT relaxed 6 of the proposed structures.", "reaction": "AlCl3(g) → AlCl3*", "its_energy_eV": {"covered": {"rev-vdW-DF2": -1.89, "r²SCAN+rVV10": -2.18, "optB88-vdW": -1.89, "RPBE": -0.27, "range": "1.91 eV, 123% of their mean size (0.29 eV without RPBE)", "signs": "agree"}, "clean": {"rev-vdW-DF2": -1.69, "r²SCAN+rVV10": -1.83, "optB88-vdW": -1.73, "RPBE": -0.78}}, "rise_from_the_clean_face_eV": {"rev-vdW-DF2": -0.2, "r²SCAN+rVV10": -0.36, "optB88-vdW": -0.16, "RPBE": 0.51, "range": "0.87 eV, 283% of their mean size (0.20 eV without RPBE)", "signs": "differ, but only by RPBE's"}, "in_rev-vdW-DF2": {"bonded": "Al to 2 Al and 1 Ni; Cl to 1 Ni", "bonded_on_the_clean_face": "Al to 2 Al and 1 Ni; Cl to 1 Al (×2)", "bonds_to_the_slab_Å": {"Al1–Ni(s)": [2.38], "Al1–Al(s)": [3.1, 3.15], "Cl4–Ni(s)": [2.56]}, "own_bonds_Å": {"Al1–Cl2": 2.19, "Al1–Cl3": 2.2, "Al1–Cl4": 2.26}, "bader_charge_e": -0.22, "bader_charges_e": {"Al1": 2.13, "Cl2": -0.8, "Cl3": -0.8, "Cl4": -0.75}, "work_function_eV": {"the_layer_alone": 3.77, "with_it": 4.85}, "wavenumbers_cm-1": "73 84 89 96 99 119 154 163 225 353 409 432", "to_the_nearest_spectators_Å": ["Cl4–H(l) 2.45", "Cl2–H(l) 2.47", "Cl3–H(l) 2.59"], "structure_Å": "Al1 0.00 0.00 2.07; Cl2 -1.78 0.39 3.28; Cl3 1.18 -1.38 3.31; Cl4 1.15 1.92 2.40; Al(s) -1.29 1.71 -0.18; Al(s) 2.12 -0.69 -0.15; Ni(s) -0.35 -0.58 -0.21; Ni(s) 1.20 1.69 -0.14; H(l) 2.76 3.75 2.24; H(l) -3.78 -0.62 2.23; H(l) 0.89 -3.67 2.14"}, "run_times": ["a search for a fragment's layers with the learned potential PET-MAD (144 atoms): 3,710 s on 16 vCPUs (Intel Xeon).", "anneals by molecular dynamics, and relaxations with a learned potential, and not DFT (88 atoms): 107 s on one shared H100.", "relaxations with a learned potential, and not DFT, 2 runs (88 to 92 atoms): 1 to 2 s each on one shared H100.", "rev-vdW-DF2 relaxation of a slab in our DFT code, 11 runs (88 to 92 atoms): 68 to 248 s each on 16 vCPUs (AMD EPYC, Intel Xeon).", "rev-vdW-DF2 single point on a slab in our DFT code, with a search for lower electronic states, 5 runs (88 to 92 atoms): 23 to 338 s each on 16 vCPUs (AMD EPYC, Intel Xeon).", "a search for a fragment's poses with the learned potential PET-MAD (68 atoms): 430 s on 16 vCPUs (AMD EPYC).", "a search for a fragment's poses among spectators with the learned potential PET-MAD (92 atoms): 1,038 s on 16 vCPUs (Intel Xeon).", "r²SCAN+rVV10 single point on a slab in our DFT code, with a search for lower electronic states, 3 runs (88 to 92 atoms): 131 to 223 s each on 16 vCPUs (AMD EPYC, Intel Xeon).", "optB88-vdW single point on a slab in our DFT code, with a search for lower electronic states, 3 runs (88 to 92 atoms): 42 to 69 s each on 16 vCPUs (AMD EPYC, Intel Xeon).", "RPBE single point on a slab in our DFT code, with a search for lower electronic states, 3 runs (88 to 92 atoms): 33 to 66 s each on 16 vCPUs (AMD EPYC, Intel Xeon).", "rev-vdW-DF2 force constants of an adsorbate by finite differences in our DFT code (92 atoms): 548 s on 16 vCPUs (Intel Xeon).", "rev-vdW-DF2 relaxation with a molecule's height held in our DFT code, with the learned potential PET-MAD choosing the steps, 2 runs (92 atoms): 89 to 278 s each on 16 vCPUs (AMD EPYC, Intel Xeon)."]}